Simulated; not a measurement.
{"formula": "LiNiPdO4", "space_group": "Imma", "property": "Bader charges", "method": {"name": "r²SCAN+U (U = 2.4 eV on Ni), with Bader's analysis of the density", "program": "our DFT code", "known_error": "In our tests on over 100 crystals, our DFT code's and VASP's mean charges of an element differed by 0.01 e in the median, and by about 0.3 e at most, in perchlorates, where our DFT code's match a calculation with all the electrons."}, "notes": ["A Bader charge is not an oxidation state: in a salt it's usually smaller, and in an alloy it also counts how the atoms share the space.", "Our own script averages the atoms' charges, and gives any maximum of the density on a bond between two like atoms of a non-metal or metalloid to those atoms.", "The remaining notes are on the crystal's structure and ground state.", "In our tests on oxides, the gap in r²SCAN with a U missed measured ones by 0.5 eV on average, and was about as often too wide as too narrow.", "r²SCAN+U can choose the wrong magnetic order, or give one to a crystal that really has none."], "caution": "The crystal's structure or ground state is in some doubt; see the notes after the results.", "values": {"mean_charges_e": {"Li": 0.9, "Ni": 1.45, "Pd": 1.5, "O": -0.97}, "mean_basin_volumes_Å3": {"Li": 3.2, "Ni": 7.6, "Pd": 10.8, "O": 12.5}}, "structure": {"cell": {"a": 5.638, "b": 5.969, "c": 8.535}, "sites": [["Li", "4e", 0, 0.25, 0.6391], ["Ni", "4c", 0.25, 0.25, 0.25], ["Pd", "4a", 0, 0, 0], ["O", "8h", 0, 0.0366, 0.2326], ["O", "8i", 0.2349, 0.25, 0.0042]], "relaxed_in": "r²SCAN+U (U = 2.4 eV on Ni)", "starting_structure": "a calculated one from the Alexandria database"}, "ground_state": {"method": "r²SCAN+U", "program": "our DFT code", "energy_above_hull_meV_per_atom": 0, "magnetic_order": "ferromagnetic", "kind_of_order_is_decided_in_this_method": false}, "notes_on_the_results": {"notes": ["The remaining notes are on the crystal's structure and ground state.", "The magnetic order is undecided, since the lowest states are too close to rank with confidence.", "The gap depends on the order: in r²SCAN+U and on the same k-points, another state, with opposed spins and no net moment, has a gap that is 0.24 eV wider."]}, "run_times": {"this_property": ["Our DFT code, r²SCAN+U single point with Bader charges (14 atoms, 384 k-points, spin-polarised): 36 s on 16 vCPUs (Intel Xeon)."]}}